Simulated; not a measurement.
{"film": "amorphous InGaZnO₄ (cooled at 3 K/ps)", "defect": "one added H", "series": "Added H atoms in amorphous InGaZnO₄ (cooled at 3 K/ps), from site to site", "method": "Plane-wave PAW DFT in our DFT code, at the one k-point (¼, ¼, ¼) and at the film's own fixed lattice. r²SCAN found the structures, with the middle of a smooth cutoff at 330 eV in the searches and then at 540 eV. HSE06, DD-PBE0 and HISS are single points at those structures, at 510 eV. DD-PBE0 has 1/ε∞ = 0.275 of exact exchange, by the film's calculated ε∞, and HISS is a double range-separated hybrid. An even number of electrons was relaxed without spin, and then tested for a lower magnetic state in r²SCAN, but in the hybrids only at saddles with a narrow gap. \"HSE06, relaxed\" is no single point, but has each structure converged again in HSE06. At each charge DFT relaxed starting structures about the site, and for a full shell that stayed there a learned potential proposed more. The lowest form at the site was taken, which needn't be the lowest in the cell. Where hops were searched, it then settled, step by step, into any lower minimum that it reaches with its electrons kept, either over less than 0.2 eV or, if that minimum is no hop away, by a way no higher than its lowest hop. Values are for the settled form unless they say otherwise. H was searched throughout one sphere, of radius 3.5 Å about an O, so its forms lie at different places. At +1 it's a hydroxyl. At −1 it was searched as H⁻ on metal, and separately as a hydroxyl beside two electrons that metals trap within 4.2 Å of the H, and a level takes the lower of those in each method unless it says otherwise. That second search mostly began by drawing two metals together as the O between them made way. It had no learned potential, hops or settling, so how fast its form arises is unknown, and charge 0 wasn't started from it. A hop moves an O or H by over 1.5 Å to another site, or changes what an H is bonded to. It keeps any trapped electrons at every minimum and saddle on its way, and in r²SCAN has a barrier back of at least 0.15 eV. Its barrier is r²SCAN's highest saddle over the start, with no zero-point energy or correction for images. Where it has several, those within 0.1 eV of that one were tested too, and some lower ones, as where its prefactor is large. Its rate adds the waiting time over any of them that lengthens the wait by a quarter or more in some method. An untested one may still be the slowest. A rate is along that one way, and counts no time in any minimum but the start. A hop's end may fall further. A single hop may be undone, so these aren't the activation energies of diffusion. Climbing-image nudged elastic bands (NEBs) ran towards the likeliest neighbouring minima. A saddle was sought at each hump, and any that converged was relaxed down both sides, until saddles, or NEBs with no hump, joined the two ends, or a few rounds had run. The lowest hops found are given, with each sort of end in turn. Rates are from harmonic transition-state theory with quantum modes and no thermal expansion, times Skodje and Truhlar's tunnelling factor for a parabolic barrier. A prefactor is one saddle's rate divided by exp(−barrier/kT), so it includes the zero-point energy, which the barrier leaves out. Every method's rate has r²SCAN's prefactor, in which any other mode within 15 cm⁻¹ of zero counts as 15. The modes are the whole cell's, at the lower cutoff. Structures and charges are r²SCAN's. In, Ga and Zn count as bonded to O within 2.65, 2.35 and 2.5 Å, and to H within 2.45, 2.2 and 2.25. A bond to O is broken or made if it passes that by 0.15 Å on both sides. Coordinates are in Å from the O, the vacant site, the H or the middle of two H.", "film's_making": "The film is modelled by 8 cubic, periodic and stoichiometric cells of 168 atoms, with no surface and no hydrogen of their own. A learned potential cooled each from a melt, at 3 K/ps from 1,900 to 700 K, at no pressure. r²SCAN relaxed the cells to zero pressure, though a cube keeps a shear stress of about 1 GPa, and aged them: it put a vacancy (neutral, and +2) or a proton at each O, or a hydride beside each metal atom, relaxed, undid that and relaxed again, and kept any form that was over 0.04 eV lower with no O–O or metal–metal bond. A wider search can still find lower ones. A sputtered or ALD film isn't made so, and its structure may differ.", "known_errors": "At 34 sites r²SCAN's search was repeated with twice the effort and another seed. Of their 50 lowest barriers, 37 stayed within 0.05 eV. The rest moved by a median of 24%, and three several-fold, mostly as the defect began in another form. At the full cutoff and with opposite finite differences, 12 hops' r²SCAN prefactors moved by 0.08 of a decade (root mean square; 20%), but the harmonic approximation itself wasn't tested. Converged again in cells eight times as large, in r²SCAN at the lower cutoff, 61 barriers moved by 0.10 eV (root mean square; 12% of their mean), and most where the defect rearranges the film widely. Nine more had saddles whose filled level lay over r²SCAN's conduction edge or within 0.3 eV of it, and at least four of those ionised. Even with their electrons kept at the defect, the nine fell by 25% on average (17% in HSE06 at those structures), and two by over 75%. At the same structures, 31 r²SCAN barriers differed in VASP by 0.05 eV (root mean square; 6%). Against the RPA at the same structures, 36 barriers of defects with H were on average 12% lower in r²SCAN, and 7 to 8% in HSE06 and DD-PBE0, while HISS's scattered by 12%. For 24 of bare vacancies, the root mean square difference was 5% in HSE06 and DD-PBE0, 10% in r²SCAN and 14% in HISS. ", "lab_check": "We found no measurement of single hops in a film, or of H⁻'s, so only H⁺'s long-range diffusion was tested. For H⁺ in crystalline In₂O₃, HSE06's diffusivity at 450 °C was 6 times the measured one, within our bar of 30 times, but its activation energy was 44% (0.21 eV) too high, which misses our bar of 25%. In amorphous InGaZnO₄, HSE06's diffusivity (a geometric mean of eight cells) was off from four measured ones by a factor of 12 (from the logarithms' root mean square), within the bar of 30, being about 12 times too low at 100 °C and 19 times too high at 400. Its activation energy was 54% (0.44 eV) over the slope through those four, which misses the bar of 25%, and the other methods' were 46 to 68% over. The search was widened after the first comparison, in which HSE06 had a factor of 14 and 61%. The four are from one study, by way of a later paper's figure, of films rich in H whose ratio we took to be 1:1:1, and don't lie on one line: deuterium's slope up to 200 °C is 0.89 eV, and H's from 300 °C is 1.29. In crystalline ZnO, where we set no bar as measured slopes disagree, HSE06's diffusivity at 300 °C was about 85 times two measured ones, which traps may lower. Models of films' anneals and transistors' drift that were built on like calculations have missed their tests against measurements.", "cell": {"atoms": "In24 Ga24 Zn24 O96", "side_Å": 12.9, "film's_density_g/cm³": 5.88}, "site": "cell 7, site 75, an O that was chosen at random, apart from its cell's others", "charges": [{"charge": "+1", "start": {"hydrogen_is": "a hydroxyl", "hydrogen": [{"nearest_O_Å": 1.004, "next_O_Å": 1.68, "between_those_O_Å": 2.68, "nearest_O's_metals": "Zn at 2.01 Å (4 O), Zn at 2.03 Å (4 O), In at 2.19 Å (6 O)", "Bader_charge_e": 0.62}]}, "search": "17 relaxations at neighbouring places, 28 NEBs and 37 saddles", "hops": [{"hop": "the proton moves to another O", "saddles_on_the_way": 1, "H_moves_Å": [0.72], "film's_change": {"furthest_move": "Zn by 0.82 Å", "move_over_0.5_Å": "2 Zn and 1 O", "bonds_broken": "1 Zn–O", "bonds_made": "2 Zn–O"}, "saddle": {"its_unstable_mode_moves_most": "H", "hydrogen": [{"nearest_O_Å": 1.151, "next_O_Å": 1.32, "between_those_O_Å": 2.47, "nearest_O's_metals": "Zn at 2.00 Å (4 O), Zn at 2.07 Å (4 O), In at 2.21 Å (5 O)", "Bader_charge_e": 0.62}], "atoms_within_3.5_Å_of_the_moving_H_xyz": "H 0.00 0.00 0.00; O -0.30 0.50 -0.99; O 0.43 -0.68 1.05; Zn -2.05 -0.43 -1.29; Zn 1.23 0.78 2.08; Zn 1.45 -2.15 0.23; In 1.58 0.49 -2.14; O -2.19 -1.66 0.25; In -1.20 -1.42 2.22; O 2.48 -1.21 -1.20; Zn -0.85 2.40 -1.63; O 0.29 -3.05 -1.19; O 2.99 0.73 1.22; O 0.52 2.62 1.95; O -1.33 0.43 3.19", "imaginary_wavenumber_cm⁻¹": 512}, "end": {"hydrogen_is": "a hydroxyl", "hydrogen": [{"nearest_O_Å": 0.973, "next_O_Å": 2.26, "between_those_O_Å": 3.19, "nearest_O's_metals": "Zn at 2.02 Å (4 O), In at 2.21 Å (5 O)", "Bader_charge_e": 0.58}]}, "end_over_the_start_eV": {"r²SCAN": -0.06, "HSE06": -0.05, "DD-PBE0": -0.06, "HISS": -0.08, "HSE06, relaxed": -0.05}, "barrier_eV": {"r²SCAN": 0.22, "HSE06": 0.24, "DD-PBE0": 0.25, "HISS": 0.3, "HSE06, relaxed": 0.24}, "barrier's_range_across_methods": {"eV": 0.09, "percent_of_their_mean": 35}, "repeats": [{"method": "Exact exchange with RPA correlation in our DFT code, on r²SCAN's orbitals, with a screening cutoff of 200 eV and at the same k-point and structures. The program warns of so coarse a mesh, but in one InGaZnO₄ cell a 2×2×2 one moved a level and two barriers by under 0.01 eV (about 1% of a barrier).", "barrier_eV": 0.27}], "zero-point_change_eV": -0.12, "rates": {"100 °C": {"prefactor_THz": 360.0, "log10_of_the_rate_per_second": {"r²SCAN": 11.6, "HSE06": 11.3, "DD-PBE0": 11.1, "HISS": 10.5, "HSE06, relaxed": 11.3}, "range_in_decades": 1.2, "H's_rate_over_D's": 3.1}, "250 °C": {"prefactor_THz": 140.0, "log10_of_the_rate_per_second": {"r²SCAN": 12.1, "HSE06": 11.8, "DD-PBE0": 11.7, "HISS": 11.2, "HSE06, relaxed": 11.8}, "range_in_decades": 0.8, "H's_rate_over_D's": 2.2}, "400 °C": {"prefactor_THz": 83.0, "log10_of_the_rate_per_second": {"HSE06": 12.1, "DD-PBE0": 12.0, "HISS": 11.6}, "range_in_decades": 0.5, "H's_rate_over_D's": 1.9}}, "notes": ["No rate is given where the highest saddle counted, with its zero-point energy, is under 2kT, or where it would pass kT/h, as the theory then fails."]}, {"hop": "the proton moves to another O", "saddles_on_the_way": 2, "at_the_highest": "H turns on its O", "H_moves_Å": [3.14], "film's_change": {"furthest_move": "Zn by 0.73 Å", "move_over_0.5_Å": "1 Zn and 1 O", "bonds_broken": "1 Zn–O", "bonds_made": "2 Zn–O"}, "saddle": {"its_unstable_mode_moves_most": "H", "hydrogen": [{"nearest_O_Å": 0.983, "next_O_Å": 1.82, "between_those_O_Å": 2.66, "nearest_O's_metals": "Zn at 2.05 Å (4 O), Zn at 2.10 Å (5 O), In at 2.28 Å (6 O), Zn at 2.45 Å (5 O)", "Bader_charge_e": 0.61}], "atoms_within_3.5_Å_of_the_moving_H_xyz": "H 0.00 0.00 0.00; O -0.74 -0.42 0.49; O 1.17 1.39 0.11; Zn -0.64 1.59 1.11; Zn 0.23 -1.99 -1.11; O 0.79 -0.50 -2.25; Zn -0.07 -1.79 1.85; Zn 2.24 0.58 -1.32; O 0.47 -3.10 0.47; O 2.85 -1.38 0.43; In -2.89 -0.78 1.16; O -2.07 1.39 -2.10; In -0.25 1.21 -3.10; O -0.33 1.54 3.05", "imaginary_wavenumber_cm⁻¹": 203}, "end": {"hydrogen_is": "a hydroxyl", "hydrogen": [{"nearest_O_Å": 0.97, "next_O_Å": 2.33, "between_those_O_Å": 2.84, "nearest_O's_metals": "Ga at 1.89 Å (5 O), Zn at 2.01 Å (4 O), Zn at 2.49 Å (5 O)", "Bader_charge_e": 0.58}]}, "end_over_the_start_eV": {"r²SCAN": -0.1, "HSE06": -0.1, "DD-PBE0": -0.11, "HISS": -0.13, "HSE06, relaxed": -0.1}, "barrier_eV": {"r²SCAN": 0.57, "HSE06": 0.6, "DD-PBE0": 0.6, "HISS": 0.59, "HSE06, relaxed": 0.61}, "barrier's_range_across_methods": {"eV": 0.03, "percent_of_their_mean": 6}, "zero-point_change_eV": -0.04, "other_saddles_that_slow_it": [{"over_r²SCAN's_highest_eV": {"r²SCAN": -0.06, "HSE06": -0.05, "DD-PBE0": -0.03, "HISS": 0.04}, "imaginary_wavenumber_cm⁻¹": 217, "zero-point_change_eV": -0.12, "prefactor_THz": {"100 °C": 93.0, "250 °C": 39.0, "400 °C": 24.0}}], "rates": {"100 °C": {"prefactor_THz": 8.8, "log10_of_the_rate_per_second": {"r²SCAN": 5.2, "HSE06": 4.8, "DD-PBE0": 4.8, "HISS": 4.8, "HSE06, relaxed": 4.7}, "range_in_decades": 0.5, "H's_rate_over_D's": 1.2}, "250 °C": {"prefactor_THz": 8.2, "log10_of_the_rate_per_second": {"r²SCAN": 7.4, "HSE06": 7.1, "DD-PBE0": 7.1, "HISS": 7.0, "HSE06, relaxed": 7.0}, "range_in_decades": 0.3, "H's_rate_over_D's": 1.2}, "400 °C": {"prefactor_THz": 8.1, "log10_of_the_rate_per_second": {"r²SCAN": 8.6, "HSE06": 8.3, "DD-PBE0": 8.3, "HISS": 8.3, "HSE06, relaxed": 8.3}, "range_in_decades": 0.3, "H's_rate_over_D's": 1.2}}, "notes": ["Its rates, and H's over D's (in r²SCAN), count the other saddle given too, while the barrier and the prefactor beside them are those of r²SCAN's highest alone. A height over it is from single points at both saddles, as the search left them, with spin tested only at a narrow gap. Relaxed HSE06 takes HSE06's."]}, {"hop": "the proton moves to another O", "saddles_on_the_way": 4, "H_moves_Å": [3.39], "film's_change": {"furthest_move": "Zn by 1.09 Å", "move_over_0.5_Å": "2 Zn and 1 O", "bonds_broken": "3 Zn–O", "bonds_made": "2 Zn–O"}, "saddle": {"its_unstable_mode_moves_most": "H", "hydrogen": [{"nearest_O_Å": 1.179, "next_O_Å": 1.33, "between_those_O_Å": 2.51, "nearest_O's_metals": "Zn at 2.05 Å (4 O), Zn at 2.18 Å (4 O), In at 2.21 Å (6 O), Zn at 2.22 Å (4 O)", "Bader_charge_e": 0.62}], "atoms_within_3.5_Å_of_the_moving_H_xyz": "H 0.00 0.00 0.00; O -0.27 -0.59 -0.98; O 0.14 0.72 1.11; Zn -0.21 1.23 -1.91; Zn 0.42 -2.32 0.16; In -2.35 -1.19 -0.55; O -2.60 0.70 0.26; O 1.74 -1.63 1.33; Ga 1.72 1.00 1.98; O -1.30 -2.21 1.15; In -1.65 1.24 1.99; O 1.73 1.14 -2.00; O -0.71 2.89 -1.06; Zn 0.55 -1.85 -2.62; O 3.05 0.98 0.67", "imaginary_wavenumber_cm⁻¹": 872}, "end": {"hydrogen_is": "a hydroxyl", "hydrogen": [{"nearest_O_Å": 0.971, "next_O_Å": 2.18, "between_those_O_Å": 3.12, "nearest_O's_metals": "Ga at 1.87 Å (4 O), In at 2.11 Å (5 O)", "Bader_charge_e": 0.61}]}, "end_over_the_start_eV": {"r²SCAN": 0.01, "HSE06": 0.06, "DD-PBE0": 0.07, "HISS": 0.12, "HSE06, relaxed": 0.07}, "barrier_eV": {"r²SCAN": 0.68, "HSE06": 0.75, "DD-PBE0": 0.78, "HISS": 0.9, "HSE06, relaxed": 0.76}, "barrier's_range_across_methods": {"eV": 0.22, "percent_of_their_mean": 29}, "zero-point_change_eV": -0.17, "other_saddles_that_slow_it": [{"over_r²SCAN's_highest_eV": {"r²SCAN": -0.08, "HSE06": -0.11, "DD-PBE0": -0.15, "HISS": -0.25}, "imaginary_wavenumber_cm⁻¹": 143, "zero-point_change_eV": -0.04, "prefactor_THz": {"100 °C": 21.0, "250 °C": 20.0, "400 °C": 20.0}}, {"over_r²SCAN's_highest_eV": {"r²SCAN": -0.1, "HSE06": -0.15, "DD-PBE0": -0.18, "HISS": -0.31}, "imaginary_wavenumber_cm⁻¹": 203, "zero-point_change_eV": -0.04, "prefactor_THz": {"100 °C": 8.8, "250 °C": 8.2, "400 °C": 8.1}}, {"over_r²SCAN's_highest_eV": {"r²SCAN": -0.14, "HSE06": -0.15, "DD-PBE0": -0.17, "HISS": -0.22}, "imaginary_wavenumber_cm⁻¹": 66, "zero-point_change_eV": -0.03, "prefactor_THz": {"100 °C": 14.0, "250 °C": 14.0, "400 °C": 15.0}}], "rates": {"100 °C": {"prefactor_THz": 3200.0, "log10_of_the_rate_per_second": {"r²SCAN": 4.9, "HSE06": 4.3, "DD-PBE0": 4.2, "HISS": 3.2, "HSE06, relaxed": 4.2}, "range_in_decades": 1.6, "H's_rate_over_D's": 1.2}, "250 °C": {"prefactor_THz": 1000.0, "log10_of_the_rate_per_second": {"r²SCAN": 7.1, "HSE06": 6.7, "DD-PBE0": 6.6, "HISS": 6.1, "HSE06, relaxed": 6.6}, "range_in_decades": 1.0, "H's_rate_over_D's": 1.1}, "400 °C": {"prefactor_THz": 590.0, "log10_of_the_rate_per_second": {"r²SCAN": 8.3, "HSE06": 8.0, "DD-PBE0": 8.0, "HISS": 7.6, "HSE06, relaxed": 8.0}, "range_in_decades": 0.7, "H's_rate_over_D's": 1.1}}, "notes": ["Its rates, and H's over D's (in r²SCAN), count the other saddles given too, while the barrier and the prefactor beside them are those of r²SCAN's highest alone. A height over it is from single points at both saddles, as the search left them, with spin tested only at a narrow gap. Relaxed HSE06 takes HSE06's."]}]}, {"charge": "−1", "start": {"hydrogen_is": "H on metal", "hydrogen": [{"nearest_O_Å": 2.269, "its_metals": "In at 1.78 Å (4 O), Ga at 1.88 Å (4 O)", "Bader_charge_e": -0.47}]}, "search": "22 relaxations at neighbouring places, 13 NEBs and 20 saddles", "ionising": "It can give electrons to the conduction band, as it becomes a hydroxyl. In r²SCAN the lowest such way found has its top 1.78 eV over the start. That is only an upper bound, and has no rate, since the band lies well over its true edge at this k-point.", "hops": [{"hop": "H moves among the metals, but ends on the same ones", "saddles_on_the_way": 1, "H_moves_Å": [2.02], "film's_change": {"furthest_move": "O by 1.58 Å", "move_over_0.5_Å": "1 O and 1 Zn", "bonds_broken": "2 Zn–O", "bonds_made": "1 In–O and 1 Zn–O"}, "saddle": {"its_unstable_mode_moves_most": "O", "hydrogen": [{"nearest_O_Å": 2.256, "its_metals": "Ga at 1.62 Å (4 O), In at 1.82 Å (4 O)", "Bader_charge_e": -0.43}], "moving_O's_metals": "Ga at 1.78 Å (4 O), Ga at 1.83 Å (4 O)", "atoms_within_3.5_Å_of_the_moving_O_xyz": "O 0.00 0.00 0.00; Ga 0.92 -1.32 -0.75; Ga -1.35 1.24 0.08; H -0.51 2.49 -0.53; O -0.68 2.15 1.78; O -2.67 0.49 1.15; O 2.52 -1.57 0.05; O -0.21 -2.84 -1.05; Zn -1.98 -2.36 -0.36; O 1.21 -1.26 -2.59; In 0.89 2.48 -1.68; Ga 1.14 2.41 1.75; Ga -1.99 -0.56 2.49; O -2.40 1.50 -1.60; O 2.22 0.87 2.31; O -1.99 -2.30 1.67", "imaginary_wavenumber_cm⁻¹": 111}, "end": {"hydrogen_is": "H on metal", "hydrogen": [{"nearest_O_Å": 2.147, "its_metals": "Ga at 1.60 Å (4 O), In at 2.03 Å (5 O)", "Bader_charge_e": -0.44}]}, "end_over_the_start_eV": {"r²SCAN": 0.48, "HSE06": 0.5, "DD-PBE0": 0.5, "HISS": 0.5, "HSE06, relaxed": 0.49}, "barrier_eV": {"r²SCAN": 0.75, "HSE06": 0.78, "DD-PBE0": 0.79, "HISS": 0.8, "HSE06, relaxed": 0.78}, "barrier's_range_across_methods": {"eV": 0.06, "percent_of_their_mean": 7}, "repeats": [{"method": "Exact exchange with RPA correlation in our DFT code, on r²SCAN's orbitals, with a screening cutoff of 200 eV and at the same k-point and structures. The program warns of so coarse a mesh, but in one InGaZnO₄ cell a 2×2×2 one moved a level and two barriers by under 0.01 eV (about 1% of a barrier).", "barrier_eV": 0.82}], "zero-point_change_eV": 0.01, "rates": {"100 °C": {"prefactor_THz": 5.6, "log10_of_the_rate_per_second": {"r²SCAN": 2.7, "HSE06": 2.2, "DD-PBE0": 2.1, "HISS": 1.9, "HSE06, relaxed": 2.3}, "range_in_decades": 0.8, "H's_rate_over_D's": 0.8}, "250 °C": {"prefactor_THz": 7.1, "log10_of_the_rate_per_second": {"r²SCAN": 5.7, "HSE06": 5.3, "DD-PBE0": 5.3, "HISS": 5.1, "HSE06, relaxed": 5.4}, "range_in_decades": 0.5, "H's_rate_over_D's": 0.9}, "400 °C": {"prefactor_THz": 7.9, "log10_of_the_rate_per_second": {"r²SCAN": 7.3, "HSE06": 7.1, "DD-PBE0": 7.0, "HISS": 6.9, "HSE06, relaxed": 7.1}, "range_in_decades": 0.4, "H's_rate_over_D's": 0.9}}}, {"hop": "from H on metal to a hydroxyl", "saddles_on_the_way": 1, "H_moves_Å": [1.98], "film's_change": {"furthest_move": "O by 0.70 Å", "move_over_0.5_Å": "1 O and 1 Zn", "bonds_broken": "2 Zn–O", "bonds_made": "1 Zn–O"}, "saddle": {"its_unstable_mode_moves_most": "H", "hydrogen": [{"nearest_O_Å": 1.279, "next_O_Å": 2.71, "between_those_O_Å": 2.93, "nearest_O's_metals": "Ga at 1.86 Å (4 O), Ga at 1.92 Å (4 O)", "Bader_charge_e": 0.07}], "atoms_within_3.5_Å_of_the_moving_H_xyz": "H 0.00 0.00 0.00; O -0.67 -0.96 0.52; In 0.60 1.47 -1.17; Ga -1.89 0.52 0.57; Ga 0.52 -2.12 -0.31; O -1.09 1.61 1.88; Ga 0.76 1.81 2.10; O 0.81 -1.93 -2.13; O -2.67 0.85 -1.10; O 1.36 2.64 0.59; O 2.09 -2.21 0.54; O 1.80 0.24 2.70; O -0.22 1.06 -3.13", "imaginary_wavenumber_cm⁻¹": 1086}, "end": {"hydrogen_is": "a hydroxyl", "hydrogen": [{"nearest_O_Å": 0.971, "next_O_Å": 2.2, "between_those_O_Å": 3.16, "nearest_O's_metals": "Ga at 1.89 Å (4 O), Ga at 2.10 Å (4 O)", "Bader_charge_e": 0.57}], "trapped_electrons": {"of_the_highest_filled_level": "In with 4 O has 21% (and gains 0.65 e), Ga with 4 O has 15% (and gains 0.41 e)", "closest_of_those_metals": "In–Ga at 2.69 Å, against 3.15 in the perfect film"}}, "end_over_the_start_eV": {"r²SCAN": 0.52, "HSE06": 0.5, "DD-PBE0": 0.54, "HISS": 0.72, "HSE06, relaxed": 0.49}, "barrier_eV": {"r²SCAN": 1.11, "HSE06": 1.17, "DD-PBE0": 1.23, "HISS": 1.44, "HSE06, relaxed": 1.16}, "barrier's_range_across_methods": {"eV": 0.33, "percent_of_their_mean": 27}, "zero-point_change_eV": -0.12, "rates": {"100 °C": {"prefactor_THz": 4600.0, "log10_of_the_rate_per_second": {"HSE06": -0.2, "DD-PBE0": -0.9, "HISS": -3.8, "HSE06, relaxed": -0.1}, "range_in_decades": 3.7, "H's_rate_over_D's": 3.2}, "250 °C": {"prefactor_THz": 1600.0, "log10_of_the_rate_per_second": {"HSE06": 3.9, "DD-PBE0": 3.4, "HISS": 1.4, "HSE06, relaxed": 4.0}, "range_in_decades": 2.6, "H's_rate_over_D's": 2.1}, "400 °C": {"prefactor_THz": 1000.0, "log10_of_the_rate_per_second": {"HSE06": 6.2, "DD-PBE0": 5.8, "HISS": 4.3, "HSE06, relaxed": 6.3}, "range_in_decades": 2.0, "H's_rate_over_D's": 1.8}}, "notes": ["At the saddle, in r²SCAN, the highest filled level lies over the conduction edge or within 0.3 eV of it, so in a larger cell the band may take its electrons.", "At the end, in r²SCAN, the highest filled level lies over the conduction edge or within 0.3 eV of it, so in a larger cell the band may take its electrons.", "Its prefactor is unusually large, as the modes are much softer at the saddle. The harmonic rate may be too high."]}]}], "note_on_the_runs": "A run of rough relaxations has up to four, with the time of all and the steps of the longest.", "run_times": ["rough r²SCAN relaxations of a search, in our DFT code, 11 runs (169 atoms): 80 to 526 s each on 8 vCPUs (AMD EPYC, Intel Xeon).", "rough r²SCAN bands, with their saddles and descents, in our DFT code, 41 runs (169 atoms): 216 to 2,396 s each on 8 vCPUs (AMD EPYC, Intel Xeon).", "r²SCAN saddle search and single point, in our DFT code, 6 runs (169 atoms): 236 to 562 s each on 8 vCPUs (AMD EPYC).", "single points in HSE06, DD-PBE0, HISS, with the search for lower states, in our DFT code, 9 runs (169 atoms): 40 to 92 s each on one H200.", "HSE06 saddle search and single point, in our DFT code, 5 runs (169 atoms): 29 to 74 s each on one H200.", "r²SCAN relaxation and single point, in our DFT code, 5 runs (169 atoms): 198 to 240 s each on 8 vCPUs (AMD EPYC).", "HSE06 relaxation and single point, in our DFT code, 5 runs (169 atoms): 22 to 26 s each on one H200.", "the whole cell's rough r²SCAN force constants, by finite differences, in our DFT code, 6 runs (169 atoms): 161 to 427 s each on one H200.", "the whole cell's rough r²SCAN force constants, by finite differences, in our DFT code, 4 runs (169 atoms): 188 to 219 s each on one H100.", "single point with r²SCAN, then the RPA, in our DFT code, 4 runs (169 atoms): 86 to 87 s each on one H200.", "single points in HSE06, DD-PBE0, HISS, with the search for lower states, in our DFT code (169 atoms): 45 s on one H100.", "single points in r²SCAN, HSE06, DD-PBE0, HISS, with the search for lower states, in our DFT code, 5 runs (169 atoms): 41 to 51 s each on one H100."]}